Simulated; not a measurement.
{"formula": "LaSn", "space_group": "Cmcm", "property": "electric field gradients and quadrupole couplings", "method": {"name": "r²SCAN", "program": "dft", "known_error": "In our tests on 74 crystals, none a known magnet or with a U, 83 quadrupole couplings lay typically 10% from the measured ones, but small ones can be far off, and in four salts with nearly degenerate d orbitals Fe's Mössbauer splittings were mostly 1.6 to 3 times too large."}, "notes": ["The gradients are for atoms at rest. Vzz is the tensor's principal value of largest size. A coupling is the size of eQVzz/h, for the isotope's tabulated quadrupole moment Q (Stone, IAEA, INDC(NDS)-0833, 2021). A site's number counts its element's sites in the structure's order.", "Spin–orbit coupling is left out, which can move the gradients at and beside Sn. In our tests it moved some heavy elements' by next to nothing, and Bi's in Bi₂Se₃ by over half.", "The gradients are those of the magnetic state, whose order, uneven filling of the orbitals or slight distortion can give a site a gradient or an asymmetry that the structure's symmetry forbids. Where it makes a site's atoms differ, the largest is given. An NQR line leaves out the hyperfine field of that order, which would split it.", "The remaining notes are on the crystal's structure and ground state.", "A crystal with this formula and space group has been made, but this one began from another, predicted structure, and needn't have the same arrangement of atoms."], "caution": "Some of these results are doubtful; see the notes after them.", "structure": {"cell": {"a": 4.825, "b": 14.626, "c": 7.297}, "sites": [["La", "4c", 0, 0.0453, 0.25], ["La", "4c", 0, 0.7762, 0.25], ["Sn", "8f", 0, 0.3967, 0.0448]], "relaxed_in": "r²SCAN", "starting_structure": "a calculated one from the Alexandria database"}, "values": {"sites": {"La1": {"Vzz_1e21_V_per_m2": 6.49, "asymmetry": 0.21, "Vzz_axis": "along b", "isotope": "139La", "quadrupole_coupling_size_MHz": 32.3, "highest_NQR_line_MHz": 6.9}, "La2": {"Vzz_1e21_V_per_m2": 3.02, "asymmetry": 0.85, "Vzz_axis": "along a", "isotope": "139La", "quadrupole_coupling_size_MHz": 15.0, "highest_NQR_line_MHz": 2.97}, "Sn": {"Vzz_1e21_V_per_m2": -16.9, "asymmetry": 0.32}}}, "ground_state": {"method": "r²SCAN", "program": "dft", "energy_above_hull_meV_per_atom": 0, "magnetic_order": "antiferromagnetic"}, "notes_on_the_results": {"notes": ["At Sn, a coarser mesh of k-points may change the gradient by up to a quarter, or by 0.04 × 10²¹ V/m² where it is small.", "Where the asymmetry is near 1, Vzz's sign and axis say little.", "The remaining notes are on the crystal's structure and ground state.", "Each spin is spread over several atoms or lies between them. The spin density's absolute value adds up to 0.16 μB per formula unit, and the moments within atomic spheres, without their signs, to 0.05. The state that counts as parallel spins has a net moment of 0.11 μB per formula unit. DFT often gives a metal weak moments that the real one lacks, so this one's may not be real."]}, "run_times": {"this_property": ["r²SCAN single point with electric field gradients (16 atoms, 420 k-points, spin-polarised): 2.2 min on 16 vCPUs (Intel Xeon).", "r²SCAN single point with electric field gradients (16 atoms, 180 k-points, spin-polarised): 2.9 min on 4 vCPUs (Intel Xeon).", "Together these used 47 vCPU-minutes."]}}